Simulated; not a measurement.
{"formula": "TiNi", "space_group": "P4/mmm", "property": "the elastic constants, and the bulk, shear and Young's moduli", "method": {"name": "small strains, starting from the crystal as relaxed in LAK", "program": "VASP 6.6.1", "run_in": "LAK", "as_run": ["VASP strained the relaxed crystal, in LAK."], "in_general": "The cell is strained slightly along each independent direction, its atoms are relaxed, and the elastic constants are read from the stresses, in the ground state's own method and magnetic order. The moduli are Hill's means for a dense polycrystal at 0 K. They say how a perfect crystal gives at first, and nothing of when it yields or breaks. Our DFT code, VASP or ABINIT gives the forces and stresses, and our own scripts fit the constants to them. Outside our DFT code they also relax the atoms, and they correct VASP's stress for its cutoff."}, "notes": ["VASP strained the relaxed crystal, in LAK."], "values": {"bulk_modulus_in_GPa": null, "shear_modulus_in_GPa": null, "Young's_modulus_in_GPa": null}, "structure": {"cell": {"a": 3.095, "c": 2.956}, "sites": [["Ti", "1a", 0, 0, 0], ["Ni", "1d", 0.5, 0.5, 0.5]], "relaxed_in": "LAK", "starting_structure": "a calculated one from the Materials Project"}, "notes_on_the_results": {"notes": ["Stiffness: no result. A strained cell's calculation didn't finish."]}, "run_times": {"this_calculation": ["The learned potential PET-OMat, finite-difference Hessian to precondition DFT's relaxation, 2 runs (8 atoms): 11 s each on 4 vCPUs (Intel Xeon).", "VASP, LAK relaxation in a fixed cell for the elastic constants, unfinished (8 atoms, 16×16×16 k-mesh, spin-polarised): 5.0 h on 32 vCPUs (Intel Xeon).", "Together these used 160 vCPU-hours."]}}